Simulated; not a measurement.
{"material": "amorphous SiO₂/largely crystalline HfO₂ with an oxide layer of 50% Ra and 50% Th", "family": "dipole layers between amorphous silica and largely crystalline hafnia", "design": {"dopant": "Ra", "codopant": "Th", "share": 50}, "added_cations_1e14_per_cm2": {"Ra": 3.63, "Th": 3.63}, "method": "Learned potentials made this structure. NEP89 quenched the two films, and PET-MAD relaxed them, and then, with every mass set to 25 u, melted the middle of the stack at 5000 K, held it at 3200 K for 4.5 ps, cooled it to 1400 K in 9 ps and then to 100 K, and relaxed it. r²SCAN at 500 eV (PAW, Γ point, dipole correction) then relaxed it for up to 12 steps, towards 0.12 eV/Å. Atoms tagged 0 stayed where the potentials put them, and those tagged 2 moved as one body. The undoped stacks' and crystalline oxides' values were calculated beforehand in the DFT code, with the same PAW files. A threshold shift is the vacuum step of a blank, which is the same stack with a layer of HfO₂, less this stack's.", "check_against_measurements": "This method missed its check: for six elements, differences between mean shifts were 0.32 V off, where 0.25 was allowed and predicting no change gives 0.44. That supports a large change's direction, and not its size. The other quantities are unchecked. No measured shift was compared for Ra. No measured shift was compared for Th.", "limits": "There is no silicon channel, gate metal or fixed charge, and the layer was put at the interface by hand. The potentials have no explicit long-range electrostatics. PET-MAD's energies favour large dipoles more than r²SCAN's do, so it probably exaggerates differences between layers. The slab's free faces can set its gap. The melt's height is fixed by an assumed volume for each oxide, which the added thickness mostly repeats.", "note": "This is one small glass. Its step scatters from glass to glass by 0.6 to 1.2 V, depending on the layer, so only the mean of many is a prediction. A state's shares are as the DFT code divides it among the atoms, and another division would give other shares.", "zero_of_the_shifts": "The blank only adds HfO₂ to HfO₂, which should shift nothing, yet its vacuum step lies 0.26 ± 0.05 V from that of the stack with no layer, for an unknown cause. So the zero of these shifts is unsure by about that much, and those from the blank were mostly more negative than the measured ones.", "threshold_shift_of_all_cells_V": {"mean": -0.759, "standard_error": 0.076, "cells": 128, "mean_from_the_stack_with_no_layer": -0.494}, "r2SCAN": {"vacuum_step_hafnia_less_silica_eV": 0.395, "slab_gap_eV": 3.385, "highest_filled_state_shares": {"O": 0.95, "Si": 0.0, "Hf": 0.05, "Ra": 0.0, "Th": 0.0}, "lowest_empty_state_shares": {"O": 0.53, "Si": 0.09, "Hf": 0.04, "Ra": 0.01, "Th": 0.32}, "threshold_shift_V": -1.624, "largest_force_left_eV_per_angstrom": 1.011, "dopants": {"Ra": {"effective_coordination_number": 6.71, "oxygen_bond_angstrom": 2.801, "share_of_its_oxygens_on_Si": 0.19, "share_of_its_oxygens_on_Hf": 0.81}, "Th": {"effective_coordination_number": 5.21, "oxygen_bond_angstrom": 2.294, "share_of_its_oxygens_on_Si": 0.38, "share_of_its_oxygens_on_Hf": 0.62}}, "Si_O_Si_bridges": 43, "oxygens_on_one_Si": 10, "O_O_bonds": 0}, "structure_from_the_learned_potentials": {"cell_angstrom": [10.5, 10.5, 30.0], "elements": "O Si O O Si Si O O O O O Si O Si O Si O O Si O O O O Si Si O Si O Si O Si O O O Si Si O O Si O O O Si O Si O Si Si Si O O O Si Si O O O Si O O O O O O O Si O O O O O O O O O Hf Hf O O O O O O O O Hf O O O O O O O Hf O O O O O O Hf Hf O O O O Hf O Hf Hf O O O Hf Hf O O O O Hf O O O Hf O Hf O O O Hf Hf Hf O Hf O Hf O Hf Hf Hf Hf O O Hf Ra O Ra Ra Th O O O Th O O Th Ra O O O O O Th O", "tags": "10000011001001100010110110111100101010111001000100110000111000100000101021221112222212211222121221111221111112211112122111212222222222111122111111111111111111111111", "positions_angstrom": [[8.351, 9.366, 9.75], [5.124, 1.172, 6.35], [5.323, 3.706, 8.688], [8.865, 1.651, 6.052], [7.66, 2.62, 6.571], [10.136, 1.412, 7.022], [9.748, 5.914, 12.674], [1.652, 9.983, 10.486], [8.237, 4.099, 6.319], [4.528, 6.225, 8.694], [5.874, 5.309, 12.496], [8.641, 9.618, 8.179], [7.549, 8.554, 5.328], [1.902, 2.72, 16.006], [5.048, 10.495, 15.68], [0.167, 6.698, 8.714], [8.772, 8.165, 7.477], [3.753, 8.69, 9.154], [3.007, 10.118, 9.585], [9.89, 0.076, 7.901], [1.558, 2.879, 10.004], [5.635, 1.532, 12.767], [0.75, 8.021, 7.917], [1.164, 10.295, 16.416], [10.355, 5.405, 11.279], [2.434, 0.303, 8.213], [7.212, 8.754, 10.739], [7.745, 7.861, 11.915], [2.332, 3.823, 11.046], [3.516, 4.549, 10.234], [5.025, 7.752, 8.738], [9.002, 6.321, 5.509], [6.252, 1.842, 10.381], [10.246, 2.674, 8.051], [0.462, 0.244, 11.326], [6.013, 2.256, 8.884], [6.353, 9.949, 11.453], [3.163, 4.462, 7.29], [10.451, 2.712, 9.702], [3.296, 0.837, 13.686], [4.053, 0.438, 10.576], [3.552, 1.296, 5.969], [1.809, 5.321, 6.988], [1.543, 1.339, 16.768], [9.44, 5.14, 6.537], [1.423, 5.681, 8.541], [2.34, 0.419, 6.603], [2.209, 1.9, 13.262], [8.935, 7.883, 5.869], [7.305, 10.165, 7.455], [1.414, 2.678, 14.469], [1.445, 5.061, 11.633], [4.047, 4.688, 8.682], [1.264, 8.144, 6.368], [5.156, 1.198, 7.987], [0.493, 4.634, 6.268], [6.118, 7.854, 9.914], [5.469, 0.808, 11.345], [9.824, 4.044, 10.473], [9.471, 5.82, 8.015], [0.996, 1.225, 6.198], [10.416, 8.448, 5.464], [10.239, 9.692, 12.297], [2.024, 6.709, 6.122], [6.22, 2.295, 5.859], [6.49, 9.203, 6.407], [7.465, 2.416, 8.175], [5.609, 8.139, 7.262], [10.341, 6.734, 10.293], [2.268, 9.375, 6.081], [10.044, 1.268, 10.367], [5.518, 10.246, 5.672], [4.205, 4.853, 24.622], [5.608, 4.518, 20.931], [6.689, 10.102, 22.855], [8.164, 3.102, 24.241], [5.912, 0.909, 17.264], [5.436, 8.49, 21.059], [6.829, 6.94, 15.949], [1.439, 3.099, 22.856], [4.207, 8.351, 24.619], [6.686, 3.103, 22.859], [9.411, 3.11, 22.654], [4.207, 1.352, 24.619], [2.995, 7.562, 19.443], [5.574, 4.853, 23.149], [4.164, 10.104, 22.662], [8.836, 4.986, 17.786], [7.627, 10.486, 16.811], [1.439, 6.599, 22.858], [1.765, 1.347, 24.669], [9.459, 1.354, 24.608], [4.742, 2.535, 18.577], [0.326, 4.849, 23.141], [3.65, 6.046, 17.342], [7.019, 8.353, 24.67], [1.764, 4.846, 24.671], [9.701, 10.373, 18.91], [5.388, 1.404, 21.018], [2.739, 0.228, 19.978], [9.184, 1.218, 17.428], [0.329, 8.348, 23.139], [4.16, 6.604, 22.663], [5.26, 7.846, 13.879], [7.433, 2.274, 18.0], [0.922, 7.245, 15.864], [4.328, 3.154, 20.538], [1.035, 1.382, 12.331], [3.861, 9.498, 14.546], [0.329, 1.348, 23.138], [7.02, 1.351, 24.669], [6.331, 2.291, 15.639], [3.977, 5.451, 14.32], [4.545, 10.15, 20.444], [3.8, 4.03, 17.604], [1.765, 8.35, 24.669], [9.101, 2.572, 15.923], [6.688, 6.602, 22.859], [1.442, 10.099, 22.853], [7.643, 3.791, 16.54], [0.785, 6.513, 18.554], [3.099, 4.397, 19.528], [9.458, 4.854, 24.615], [0.095, 4.458, 18.612], [9.459, 8.35, 24.61], [8.165, 6.6, 24.243], [4.159, 3.107, 22.664], [9.412, 6.603, 22.654], [7.017, 4.852, 24.672], [2.91, 3.098, 24.248], [8.165, 10.1, 24.24], [5.576, 1.351, 23.148], [9.415, 10.102, 22.654], [2.911, 10.098, 24.245], [0.428, 4.95, 20.591], [4.922, 6.545, 15.767], [10.058, 2.6, 18.692], [2.211, 7.511, 17.417], [2.911, 6.598, 24.248], [5.577, 8.352, 23.147], [0.831, 10.232, 20.098], [3.746, 8.168, 16.113], [0.281, 1.277, 21.075], [1.559, 6.664, 20.466], [8.097, 0.382, 14.065], [9.012, 8.132, 14.532], [8.27, 1.942, 20.624], [5.546, 6.657, 19.528], [5.282, 3.387, 14.108], [3.527, 2.901, 15.893], [2.749, 8.134, 13.063], [1.585, 3.919, 17.083], [0.553, 7.975, 13.8], [7.308, 4.436, 14.601], [5.506, 10.114, 18.715], [7.622, 6.514, 13.693], [8.912, 8.026, 17.297], [1.509, 9.421, 17.742], [0.607, 8.337, 20.909], [10.09, 10.328, 16.089], [2.991, 3.083, 12.351], [1.852, 9.714, 15.078], [4.177, 6.58, 12.374], [5.567, 4.64, 16.712]]}, "structure_after_r2SCAN": {"cell_angstrom": [10.5, 10.5, 30.0], "elements": "O Si O O Si Si O O O O O Si O Si O Si O O Si O O O O Si Si O Si O Si O Si O O O Si Si O O Si O O O Si O Si O Si Si Si O O O Si Si O O O Si O O O O O O O Si O O O O O O O O O Hf Hf O O O O O O O O Hf O O O O O O O Hf O O O O O O Hf Hf O O O O Hf O Hf Hf O O O Hf Hf O O O O Hf O O O Hf O Hf O O O Hf Hf Hf O Hf O Hf O Hf Hf Hf Hf O O Hf Ra O Ra Ra Th O O O Th O O Th Ra O O O O O Th O", "tags": "10000011001001100010110110111100101010111001000100110000111000100000101021221112222212211222121221111221111112211112122111212222222222111122111111111111111111111111", "positions_angstrom": [[8.364, 9.341, 9.744], [5.124, 1.172, 6.35], [5.323, 3.706, 8.688], [8.865, 1.651, 6.052], [7.66, 2.62, 6.571], [10.136, 1.412, 7.022], [9.656, 5.767, 12.648], [1.56, 9.835, 10.385], [8.237, 4.099, 6.319], [4.528, 6.225, 8.694], [5.706, 5.149, 12.47], [8.641, 9.618, 8.179], [7.549, 8.554, 5.328], [1.712, 2.525, 15.81], [4.961, 10.171, 15.521], [0.167, 6.698, 8.714], [8.772, 8.165, 7.477], [3.753, 8.69, 9.154], [2.954, 10.077, 9.585], [9.89, 0.076, 7.901], [1.541, 2.825, 9.926], [5.579, 1.426, 12.748], [0.75, 8.021, 7.917], [1.0, 10.11, 16.29], [10.322, 5.322, 11.274], [2.434, 0.303, 8.213], [7.221, 8.701, 10.733], [7.721, 7.792, 11.903], [2.312, 3.716, 11.007], [3.466, 4.514, 10.2], [5.025, 7.752, 8.738], [9.002, 6.321, 5.509], [6.193, 1.81, 10.369], [10.246, 2.674, 8.051], [0.377, 0.132, 11.23], [6.013, 2.256, 8.884], [6.324, 9.906, 11.363], [3.163, 4.462, 7.29], [10.426, 2.654, 9.694], [3.236, 0.59, 13.536], [3.982, 0.408, 10.568], [3.552, 1.296, 5.969], [1.809, 5.321, 6.988], [1.364, 1.157, 16.592], [9.44, 5.14, 6.537], [1.423, 5.681, 8.541], [2.34, 0.419, 6.603], [2.201, 1.702, 13.122], [8.935, 7.883, 5.869], [7.305, 10.165, 7.455], [1.303, 2.46, 14.255], [1.408, 4.932, 11.619], [4.047, 4.688, 8.682], [1.264, 8.144, 6.368], [5.156, 1.198, 7.987], [0.493, 4.634, 6.268], [6.172, 7.826, 9.835], [5.419, 0.749, 11.321], [9.783, 3.977, 10.45], [9.471, 5.82, 8.015], [0.996, 1.225, 6.198], [10.416, 8.448, 5.464], [10.131, 9.641, 12.23], [2.024, 6.709, 6.122], [6.22, 2.295, 5.859], [6.49, 9.203, 6.407], [7.465, 2.416, 8.175], [5.609, 8.139, 7.262], [10.358, 6.672, 10.297], [2.268, 9.375, 6.081], [9.986, 1.201, 10.286], [5.518, 10.246, 5.672], [3.423, 4.21, 24.356], [4.707, 3.864, 20.695], [5.908, 9.459, 22.588], [7.382, 2.459, 23.975], [5.629, 0.602, 17.181], [4.986, 7.871, 20.786], [6.625, 6.729, 15.818], [0.658, 2.456, 22.59], [3.425, 7.708, 24.353], [5.905, 2.46, 22.593], [8.63, 2.468, 22.388], [3.426, 0.709, 24.353], [2.406, 7.884, 19.546], [4.793, 4.21, 22.883], [3.383, 9.461, 22.396], [8.73, 4.614, 17.712], [7.354, 10.132, 16.899], [0.658, 5.956, 22.592], [0.983, 0.704, 24.403], [8.678, 0.711, 24.342], [4.368, 2.15, 18.348], [-0.456, 4.206, 22.875], [3.571, 5.872, 17.64], [6.237, 7.71, 24.404], [0.982, 4.204, 24.405], [9.457, 9.827, 18.715], [4.754, 0.701, 20.781], [2.299, 0.314, 19.955], [8.962, 0.839, 17.379], [-0.453, 7.705, 22.872], [3.379, 5.961, 22.397], [5.099, 7.756, 13.685], [7.196, 1.946, 17.983], [0.752, 7.11, 15.875], [3.505, 2.281, 20.264], [1.101, 1.276, 12.083], [3.715, 9.212, 14.449], [-0.452, 0.705, 22.872], [6.238, 0.708, 24.403], [6.132, 1.996, 15.61], [3.884, 5.3, 14.39], [3.872, 9.378, 20.085], [3.489, 3.768, 17.545], [0.983, 7.707, 24.403], [8.874, 2.178, 15.861], [5.907, 5.959, 22.593], [0.66, 9.457, 22.586], [7.521, 3.433, 16.54], [0.786, 6.054, 18.485], [2.28, 3.587, 19.216], [8.676, 4.212, 24.349], [0.033, 3.959, 18.575], [8.678, 7.708, 24.344], [7.384, 5.957, 23.976], [3.378, 2.464, 22.398], [8.63, 5.96, 22.387], [6.236, 4.209, 24.406], [2.128, 2.455, 23.982], [7.384, 9.458, 23.973], [4.795, 0.708, 22.881], [8.634, 9.46, 22.387], [2.13, 9.455, 23.979], [0.012, 4.606, 20.52], [4.749, 6.273, 15.928], [9.897, 2.149, 18.613], [2.041, 7.319, 17.437], [2.13, 5.955, 23.982], [4.796, 7.71, 22.881], [0.541, 9.753, 19.95], [3.494, 7.873, 16.01], [-0.385, 0.613, 20.865], [1.215, 6.295, 20.451], [7.679, -0.007, 14.17], [8.794, 7.836, 14.512], [7.503, 0.821, 20.493], [6.087, 5.755, 19.931], [5.183, 3.225, 14.144], [3.341, 2.726, 15.76], [2.504, 7.869, 13.014], [1.327, 3.758, 16.78], [0.339, 7.96, 13.841], [7.189, 4.227, 14.613], [4.876, 9.744, 18.449], [7.436, 6.3, 13.628], [8.814, 7.602, 17.238], [1.369, 9.263, 17.615], [-0.023, 7.781, 20.712], [9.927, 10.038, 15.949], [2.998, 2.95, 12.275], [1.717, 9.566, 14.952], [3.951, 6.36, 12.388], [5.362, 4.369, 16.702]]}, "run_times": ["melt and quench of 2 cells with the learned potential PET-MAD, 64 runs (164 atoms): 2,146 to 8,077 s each on 4 vCPUs (AMD EPYC, Intel Xeon).", "r²SCAN relaxation, 128 runs (164 atoms): 296 to 2,464 s each on 16 vCPUs (AMD EPYC, Intel Xeon).", "HSE06 single point, 4 runs (164 atoms): 992 to 1,272 s each on 16 vCPUs (Intel Xeon)."]}